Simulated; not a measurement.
{"formula": "GaAl2VO6", "space_group": "R3", "property": "lattice thermal conductivity", "of": {"temperature_K": 600}, "method": {"name": "the phonons' Boltzmann equation with three-phonon, four-phonon and isotope scattering but none by spins, and wave-like tunnelling between branches, on forces from r²SCAN+U", "program": "The DFT code, phono3py 4.13 and FourPhonon 1.3, with our own scripts for the force constants", "known_error": "In our test of r²SCAN near 300 K on 44 crystals that are bonded in three dimensions, it lay typically 13% above single crystals' measured values and 50% above polycrystals', and one in ten was off by a factor of 2. None of those was a metal or a magnet, or held hydrogen."}, "notes": ["Ga and Al are ordered here on sites with like surroundings, over which a real sample may mix them at random. The conductivity is the ordered model's. Scattering by disorder is left out, so the disordered alloy's may be several times lower, above all where it mixes unlike masses.", "The conductivity is a mean over directions, for the perfect lattice as it is at 0 K, whether or not that survives to this temperature.", "The force constants were fitted to the forces in 70 randomly displaced supercells, with Born charges found by perturbation theory with PBEsol+U, on the crystal as relaxed in that, with a U of 2.4 eV on V.", "The strongest bonds set the cubic forces' share, which says little of a loosely held atom.", "The carriers' medians are weighted by the heat that each mode carries, and that of the free path needn't be the product of the other two. These medians follow whichever modes still carry the heat, so more scattering can raise them.", "Branches are counted from the lowest at each wavevector.", "The phonons' mesh has 1,089 wavevectors, and a listed mode's share of the heat is that of all its equivalent wavevectors together. The modes nearest Γ also stand for the longer waves that the mesh misses, so their shares, and those of the lowest frequencies, depend on the mesh.", "Tunnelling between branches is in the conductivity, and is left out of the shares of the heat and of the medians.", "An element's sites are numbered in the order in which the structure lists them.", "The heat capacity and the diffusivity too are the vibrations' alone.", "Wavevectors q are in the reciprocal axes of the conventional cell.", "The remaining notes are on the crystal's structure and ground state.", "In our tests on oxides, the gap in r²SCAN with a U missed measured ones by 0.5 eV on average, and was about as often too wide as too narrow.", "r²SCAN+U can choose the wrong magnetic order, or give one to a crystal that really has none."], "values": {"conductivity_W_per_m_K": 5.8, "conductivity_by_axis_W_per_m_K": {"a": 5.5, "b": 5.5, "c": 6.2}, "isotopically_pure_conductivity_W_per_m_K": 5.8, "conductivity_in_100_nm_grains_W_per_m_K": 4.6, "conductivity_by_axis_within_one_100_nm_grain_W_per_m_K": {"a": 4.5, "b": 4.5, "c": 4.7}, "frequency_below_which_heat_is_carried_in_100_nm_grains_cm-1": {"50%": 125, "90%": 378}, "percent_of_heat_by_the_lowest_three_branches_in_100_nm_grains": 80, "lattice_thermal_diffusivity_mm2_per_s": 1.4, "isochoric_heat_capacity_MJ_per_m3_K": 4.07, "heat_carriers": {"median_free_path_nm": 18, "median_speed_km_per_s": 4.8, "median_lifetime_ps": 3.3, "percent_of_heat_capacity_that_carries_half_the_heat": 0.55}, "frequency_below_which_heat_is_carried_cm-1": {"50%": 101, "90%": 332}, "percent_of_heat_by_frequency_cm-1": {"0 to 50": 9, "50 to 100": 41, "100 to 150": 24, "150 to 200": 12, "200 to 250": 2, "250 to 300": 1, "300 to 350": 2, "350 to 400": 2, "400 to 450": 2, "over 450": 4}, "percent_of_heat_by_branch": {"1": 21, "2": 34, "3": 30, "4": 1, "5": 1, "6": 2, "7 to 30": 11}, "modes_that_carry_the_most_heat": [{"branch": 3, "at": "q = (1/11, 0, 0)", "equivalent_wavevectors": 6, "frequency_cm-1": 66, "speed_km_per_s": 9.1, "lifetime_ps": 9.9, "percent_of_heat": 6.9}, {"branch": 3, "at": "q = (0, 0, 1/3)", "equivalent_wavevectors": 2, "frequency_cm-1": 75, "speed_km_per_s": 8.6, "lifetime_ps": 18, "percent_of_heat": 5.1}, {"branch": 2, "at": "q = (1/11, 0, 1/3)", "equivalent_wavevectors": 6, "frequency_cm-1": 59, "speed_km_per_s": 5.2, "lifetime_ps": 19, "percent_of_heat": 4.3}, {"branch": 2, "at": "q = (1/11, 0, 0)", "equivalent_wavevectors": 6, "frequency_cm-1": 36, "speed_km_per_s": 5.1, "lifetime_ps": 17, "percent_of_heat": 3.7}, {"branch": 3, "at": "q = (1/11, 0, 1/3)", "equivalent_wavevectors": 6, "frequency_cm-1": 97, "speed_km_per_s": 8.4, "lifetime_ps": 4.9, "percent_of_heat": 3.0}, {"branch": 1, "at": "q = (1/11, 0, 0)", "equivalent_wavevectors": 6, "frequency_cm-1": 34, "speed_km_per_s": 4.8, "lifetime_ps": 13, "percent_of_heat": 2.5}, {"branch": 1, "at": "q = (0, 1/11, 1/3)", "equivalent_wavevectors": 6, "frequency_cm-1": 56, "speed_km_per_s": 5.2, "lifetime_ps": 10, "percent_of_heat": 2.4}, {"branch": 2, "at": "q = (0, 1/11, 1/3)", "equivalent_wavevectors": 6, "frequency_cm-1": 58, "speed_km_per_s": 5.0, "lifetime_ps": 11, "percent_of_heat": 2.4}], "heat_capacity_weighted_anharmonic_linewidth_percent_of_frequency": 3.3, "cubic_forces_at_classical_thermal_displacements_percent_of_harmonic": 17, "four_phonon_percent_of_heat_carrying_phonons_scattering": 6, "tunnelling_percent_of_conductivity": 16}, "structure": {"cell": {"a": 4.907, "c": 13.226}, "sites": [["Ga", "3a", 0, 0, 0], ["Al", "3a", 0, 0, 0.2067], ["Al", "3a", 0, 0, 0.71], ["V", "3a", 0, 0, 0.5021], ["O", "9b", 0.0366, 0.6849, 0.2761], ["O", "9b", 0.0447, 0.353, 0.7755]], "relaxed_in": "r²SCAN+U (U = 1 eV on V)", "starting_structure": "a calculated one from the Alexandria database"}, "ground_state": {"method": "r²SCAN+U", "program": "dft", "energy_above_hull_meV_per_atom": 38, "magnetic_order": "antiferromagnetic"}, "notes_on_the_results": {"notes": ["The forces are those of the antiferromagnetic state that was calculated, at 0 K. Its spins or orbitals then have less symmetry than the crystal, so the fit averages the force constants over their domains, and misses the harmonic forces by 1.5%. Heat that the spins carry is left out, and so is their scattering of phonons. That scattering would lower the lattice's part, above all where the spins are disordered. In our test at 300 K, MnF₂, MnO and MnTe, and NiO and Fe₂O₃ with a U, came out at 0.7 to 1.4 times their measured conductivities, but Cr₂O₃ at 3.4 times.", "The conductivity would be 5% higher without four-phonon scattering, and unchanged in the relaxation-time approximation.", "Our own correction for the longest sound waves, which phono3py's mesh samples poorly, gives 13% of the conductivity.", "The grains' walls are taken to scatter every phonon. The conductivity in grains includes 0.94 W/(m K) of tunnelling, which was calculated again with the walls' scattering added to the modes' widths. The values by axis within one grain include tunnelling.", "Tunnelling isn't calculated again for the mean values without four-phonon scattering and with one isotope of each element, but is held at 0.94 W/(m K).", "By the fitted force constants, the lowest optical mode at Γ is 215 cm⁻¹, moving the atoms mostly along c, with 56% of its kinetic energy on Ga, 20% on V and 19% on Al (15% on Al2); and the lowest mode of the waves that double the cell, at q = (1/2, 0, 1/2), is 158 cm⁻¹, moving the atoms mostly along c, with 68% of its kinetic energy on Ga, 16% on O and 15% on Al (14% on Al1). A mode can be low because its atoms are heavy, so these shares needn't show which atom is held most loosely.", "A separate calculation of its harmonic spectrum, by frozen waves, found no imaginary mode at its own wavevectors."]}, "run_times": {"this_property": ["Drawing of randomly displaced supercells: 3 s on 4 vCPUs (AMD EPYC).", "r²SCAN+U single point, 74 runs (spin-polarised): from 17 s (60 atoms, 12 k-points) to 2.0 min (100 atoms, 18 k-points) on 16 vCPUs, summing to 62 min.", "PBEsol+U single point, 4 runs (20 atoms, spin-polarised): from 12 s (32 k-points, light settings) to 28 s (60 k-points) on 4 vCPUs (AMD EPYC), summing to 74 s.", "PBEsol+U single point (20 atoms, 210 k-points, spin-polarised): 17 s on 16 vCPUs (AMD EPYC).", "PBEsol+U search for the lowest filling of the orbitals, 2 runs (20 atoms, 18 k-points, spin-polarised, light settings): 9 to 38 s each on 4 vCPUs (AMD EPYC).", "PBEsol+U relaxation (20 atoms, 60 k-points, spin-polarised, 5 steps): 19 s on 16 vCPUs (AMD EPYC).", "PBEsol+U single point with band energies, 2 runs (20 atoms, 210 k-points, spin-polarised): 22 s (bands at 33 k-points) and 46 s (bands at 196 k-points) on 16 vCPUs (AMD EPYC).", "PBEsol+U DFPT permittivity and Born charges with their ground state (20 atoms, 80 k-points, further k-points of its own for the field's response, spin-polarised): 58 s on 16 vCPUs (AMD EPYC).", "phono3py and FourPhonon, phonon Boltzmann transport with three-phonon scattering and randomly sampled four-phonon processes, after a fit of force constants to given forces (10 atoms, 1,089 three-phonon q-points): 5.4 min on 16 vCPUs (AMD EPYC).", "Together these used 19 vCPU-hours."]}}